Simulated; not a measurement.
{"film": "amorphous GeSe₂", "guest": "Ag", "method": "Plane-wave PAW DFT in our DFT code, at Γ, in fixed periodic cells with one added atom of the guest. Many starts were proposed by a learned potential, and r²SCAN found every structure here, with a cutoff of 330 eV, coarse grids and a held total spin. Energies are single points at those structures, with a free spin and the program's search for lower electronic states, in r²SCAN, r²SCAN+rVV10 and PBEsol at 570 eV, and in HSE06 and DD-PBE0 at 510 eV. (The cutoffs are smooth, and the program's warnings quote their upper ends, 10% higher.) Another method may prefer another site, spin or path than r²SCAN's. DD-PBE0 is PBE0 with 1/ε∞ of exact exchange, here 0.18. A full shell with a wide gap was tested for a magnetic state only in r²SCAN. There is no spin–orbit coupling, and no thermal or zero-point term. A cell's highest filled and lowest empty Kohn–Sham levels are given where they lie at the guest, shifted for its images, which can put them outside the gap.", "cells": "The film is modelled by 6 periodic cells, with no surface, which were chosen from 10 for a low energy and a wide gap. First a learned NEP potential quenched them from the melt at a median rate of about 0.5 K/ps under 0.3 GPa, and the learned PET-MAD-S 1.6 annealed those. r²SCAN, in an earlier build of our DFT code, then aged each by keeping whichever of over 100 local disturbances lowered it, and r²SCAN+rVV10 relaxed it to zero stress. This record uses 3 of them. ", "check_against_measurements": "We found no measured energy of solution or charge level to check these against. In As₂Se₃, cells with Cu, Ag or Au are stablest at −1 at mid-gap, while tracers of all three drift as about +1 in the real glass. In HSE06, +1 lies under 0.1 eV higher (4% of the gap or less). The guest's Bader charge is nearly the same at both, so the glass holds the two further electrons. Ten ions' bonds in silica, two silicate glasses and As₂Se₃ were a mean of 3.7% from those in X-ray absorption, and mostly too long, which missed our mark of 3%. The measured ions have compensating charges nearby, which these lack, and six are in a glass of another composition.", "known_errors": "Cells scatter by a median 0.14 eV, and in 10 trials another seed's first search moved the stablest energy by a mean of 0.15 eV (each about 6% of a typical one), and at worst by 0.65 eV. In cells four times as large, 9 energies at charge +1 moved by a mean of 0.02 eV (about 1%), 16 at +2 by 0.10 eV (2%), and 10 at higher charges by 0.25 eV (5%), and at worst by 0.53 eV. About a tenth of charged sites have a potential that is centred away from the guest, and can be further off. VASP's r²SCAN, at the same structures, differed from 21 energies of solution by a mean of 0.04 eV (1.5%). A search twice as hard found a site over 0.1 eV lower for 16 of 81 charges, and ended that much higher for 3. Real films have rarer and deeper sites, and other defects, than a few small cells do, and their density may differ.", "film_alone": {"atoms_in_a_cell": {"Ge": 34, "Se": 68}, "density_g_per_cm3": 4.15, "r²SCAN_permittivity_at_Γ_as_a_median_of_three_cells": {"static": 7.86, "optical": 5.7}, "flaws_summed_over_these_cells": {"Ge with 2 bonds": 5, "Ge with 3 bonds": 3, "Se with 3 bonds": 4, "Se with 1 bonds": 1}}, "definitions": "An energy of solution is that of moving one atom from its own crystal (fcc Ag, relaxed in each semilocal method on a dense mesh), or from the vacuum, to the lowest site found in a cell. Any electrons go to or from the middle of that method's gap. A real contact sets another Fermi level, and each eV higher adds the charge × 1 eV, so a negative energy needn't mean that the metal dissolves. A charge is the whole cell's, and needn't be the guest's oxidation state. Its images are corrected by Kumagai and Oba's scheme. Charges from −1 to +2 were tried. A learned potential relaxed over 100 starts in a cell, in its voids and its bonds, and at each charge r²SCAN relaxed the lowest few and some others. In cell 1 r²SCAN also started from low sites found there for Pd. The guest replaces no atom, so a slow reaction with the film could end lower. A charge has values only if r²SCAN leaves no loose electron, hole or spin in the film in at least half of the cells, though the film's own bonds may take up or give a pair of electrons. A level under 0 or over the gap lies in a band. Two of the film's atoms count as bonded up to 0.33 Å over their covalent radii's sum, unless both are Si, Ge, B or P and they share two or more N, O or C neighbours. A bond is listed as broken or made only if their distance also changes by over 0.5 Å, and a metal's contacts with metals, Si or Ge aren't listed.", "stablest_charge_at_mid-gap": {"r²SCAN": "−1", "r²SCAN+rVV10": "−1", "PBEsol": "−1", "HSE06": "−1", "DD-PBE0": "−1"}, "its_mean_energy_of_solution_eV": {"from_its_crystal": {"r²SCAN": -0.1, "r²SCAN+rVV10": -0.13, "PBEsol": -0.01}, "from_the_free_atom": {"r²SCAN": -2.97, "r²SCAN+rVV10": -3.3, "PBEsol": -3.09, "HSE06": -2.49, "DD-PBE0": -2.51}}, "references'_moments_μB": {"the_free_atom": 1.0}, "methods_agree_on": {"the_stablest_charge": true, "the_sign_from_its_crystal": true, "the_sign_from_the_free_atom": true}, "by_charge": {"−1": {"mean_from_its_crystal_eV": {"r²SCAN": -0.1, "r²SCAN+rVV10": -0.13, "PBEsol": -0.01}, "mean_from_the_free_atom_eV": {"r²SCAN": -2.97, "r²SCAN+rVV10": -3.3, "PBEsol": -3.09, "HSE06": -2.49, "DD-PBE0": -2.51}, "r²SCAN_lowest_sites": {"cell 1": {"from_its_crystal_eV": -0.44, "charge_correction_in_that_eV": 0.13, "film's_bonds_changed": {"broken": {"Ge–Se": 2, "Se–Se": 1}, "made": {"Ge–Se": 1, "Se–Se": 1}}, "neighbours_Å": "Se 2.63, Se 2.63, Se 2.69, Se 3.10, Se 3.15", "guest's_Bader_charge_e": 0.38, "cell's_moment_μB": 0, "highest_filled_level": {"share_on_the_guest": 0.13}, "atoms_within_3.6_Å_of_the_guest_xyz": "Se 0.34 -2.55 -0.56; Se 1.24 2.19 0.78; Se -2.51 0.31 0.94; Se 2.17 0.20 -2.21; Se 1.82 -0.97 2.37"}, "cell 2": {"from_its_crystal_eV": 0.08, "charge_correction_in_that_eV": 0.14, "film's_bonds_changed": {"broken": {"Se–Se": 1}}, "neighbours_Å": "Se 2.53, Se 2.58, Se 2.77, Se 3.23", "guest's_Bader_charge_e": 0.31, "cell's_moment_μB": 0, "atoms_within_3.6_Å_of_the_guest_xyz": "Se -2.42 -0.66 0.36; Se 2.50 -0.56 0.23; Se -0.02 2.77 -0.22; Se -0.01 -0.74 3.14; Ge -2.17 0.06 2.52"}, "cell 3": {"from_its_crystal_eV": 0.08, "charge_correction_in_that_eV": 0.15, "film's_bonds_changed": {"broken": {"Ge–Se": 1}}, "neighbours_Å": "Se 2.55, Se 2.57, Se 3.02, Se 3.18", "guest's_Bader_charge_e": 0.32, "cell's_moment_μB": 0, "atoms_within_3.6_Å_of_the_guest_xyz": "Se 2.41 -0.77 -0.31; Se -2.14 1.07 0.94; Se 0.22 -1.24 2.75; Se -0.54 -2.62 -1.72; Ge -1.30 0.61 3.01; Se -1.63 0.56 -2.89; Ge 1.77 -2.83 -1.15"}}}, "+1": {"mean_from_its_crystal_eV": {"r²SCAN": 0.21, "r²SCAN+rVV10": 0.18, "PBEsol": 0.15}, "mean_from_the_free_atom_eV": {"r²SCAN": -2.66, "r²SCAN+rVV10": -2.99, "PBEsol": -2.94, "HSE06": -2.3, "DD-PBE0": -2.3}, "r²SCAN_lowest_sites": {"cell 1": {"charge_correction_in_that_eV": 0.16, "film's_bonds_changed": "none", "neighbours_Å": "Ge 2.54, Se 2.64, Se 2.86, Se 2.87, Se 3.11", "guest's_Bader_charge_e": 0.3, "cell's_moment_μB": 0, "atoms_within_3.6_Å_of_the_guest_xyz": "Ge 1.03 -2.21 -0.73; Se -0.38 2.60 -0.23; Se -1.74 -1.13 1.97; Se 1.74 -0.13 2.28; Se 1.47 0.87 -2.60; Ge -0.27 0.13 3.42; Se -1.95 -0.60 -2.80"}, "cell 2": {"from_its_crystal_eV": 0.24, "charge_correction_in_that_eV": 0.15, "film's_bonds_changed": "none", "neighbours_Å": "Se 2.64, Se 2.66, Se 2.72, Se 2.94", "guest's_Bader_charge_e": 0.37, "cell's_moment_μB": 0, "atoms_within_3.6_Å_of_the_guest_xyz": "Se -1.39 1.57 1.60; Se -1.17 -2.38 -0.18; Se 1.17 1.10 -2.19; Se 1.72 -1.16 2.08"}, "cell 3": {"from_its_crystal_eV": 0.09, "charge_correction_in_that_eV": 0.15, "film's_bonds_changed": "none", "neighbours_Å": "Se 2.54, Se 2.56, Se 2.99, Se 3.04, Se 3.18", "guest's_Bader_charge_e": 0.36, "cell's_moment_μB": 0, "highest_filled_level": {"share_on_the_guest": 0.04}, "atoms_within_3.6_Å_of_the_guest_xyz": "Se -1.15 2.03 1.02; Se 0.99 -1.77 -1.56; Se 1.45 -0.26 2.60; Se -2.02 -1.58 1.62; Se -0.19 1.37 -2.86; Ge -0.12 1.56 2.99"}}}}, "charges_with_no_value": {"0": "In r²SCAN much of the spin lies in the film, away from the guest, in most or all of the cells.", "+2": "In r²SCAN a hole lies in the film, or in a new bond between its anions, in most or all of the cells."}, "doubts": ["Some of these results are doubtful; see the notes after them."], "notes_on_the_results": {"doubts": ["No lower charge than the stablest was tried.", "At charge −1 in cell 1, the guest binds to or undoes a flaw of the cell's own (Ge with 2 bonds, Se with 3 bonds), which may hold some of the charge, and may be rarer in a real film.", "At charge −1 in cell 2, the guest binds to or undoes a flaw of the cell's own (Ge with 2 bonds), which may hold some of the charge, and may be rarer in a real film.", "At charge −1 in cell 3, the guest binds to or undoes a flaw of the cell's own (Se with 1 bonds), which may hold some of the charge, and may be rarer in a real film.", "At charge +1 in cell 1, the guest binds to or undoes a flaw of the cell's own (Ge with 2 bonds), which may hold some of the charge, and may be rarer in a real film.", "At charge +1 in cell 1, the film ends 0.15 eV lower in r²SCAN once the guest is taken out again, and that gain isn't counted.", "At charge +1 in cell 3, the guest binds to or undoes a flaw of the cell's own (Se with 1 bonds), which may hold some of the charge, and may be rarer in a real film."]}, "run_times": ["the guest's starting places, by geometry alone, 3 runs: 7 to 10 s each on 4 vCPUs (AMD EPYC, AMD EPYC 9755, AMD EPYC 9845).", "relaxations with a learned potential, and not DFT, 24 runs (103 atoms): 2 to 23 s each on one shared H100.", "relaxations at each charge, in r²SCAN at the searches' cutoff, in our DFT code, 3 runs (103 atoms): 89 to 139 s each on one H100.", "relaxations at each charge, in r²SCAN at the searches' cutoff, in our DFT code, 2 runs (103 atoms): 138 to 165 s each on 4 vCPUs (AMD EPYC 9755).", "single points in r²SCAN, then r²SCAN+rVV10, then PBEsol, with the search for lower states, in our DFT code, 9 runs (102 to 103 atoms): 239 to 651 s each on 8 vCPUs (AMD EPYC, AMD EPYC 9755).", "single points in HSE06, then DD-PBE0, with the search for lower states, in our DFT code, 3 runs (102 atoms): 45 to 49 s each on one H200.", "relaxations of the film with the guest taken out, in r²SCAN at the searches' cutoff, in our DFT code, 3 runs (102 atoms): 341 to 632 s each on 4 vCPUs (AMD EPYC 9755).", "single points in r²SCAN, with the search for lower states, in our DFT code (102 atoms): 333 s on 8 vCPUs (AMD EPYC 9755).", "single points in HSE06, then DD-PBE0, with the search for lower states, in our DFT code, 6 runs (103 atoms): 54 to 59 s each on one H100.", "the free atom in r²SCAN, in our DFT code (1 atoms): 19 s on 8 vCPUs (AMD EPYC).", "the free atom in r²SCAN+rVV10, in our DFT code (1 atoms): 20 s on 8 vCPUs (AMD EPYC).", "the free atom in PBEsol, in our DFT code (1 atoms): 10 s on 8 vCPUs (AMD EPYC).", "the free atom in HSE06, in our DFT code (1 atoms): 25 s on 8 vCPUs (AMD EPYC).", "the free atom in DD-PBE0, in our DFT code (1 atoms): 25 s on 8 vCPUs (AMD EPYC).", "the guest's own crystal, relaxed in r²SCAN, in our DFT code (1 atoms): 9 s on 8 vCPUs (AMD EPYC).", "the guest's own crystal, relaxed in r²SCAN+rVV10, in our DFT code (1 atoms): 10 s on 8 vCPUs (AMD EPYC).", "the guest's own crystal, relaxed in PBEsol, in our DFT code (1 atoms): 7 s on 8 vCPUs (AMD EPYC)."]}